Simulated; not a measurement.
{"formula": "C8H24FeN2Se10Sn4", "space_group": "I-4", "property": "Bader charges", "method": {"name": "r²SCAN+rVV10, with Bader's analysis of the density", "program": "our DFT code", "known_error": "In our tests on over 100 crystals, our DFT code's and VASP's mean charges of an element differed by 0.01 e in the median, and by about 0.3 e at most, in perchlorates, where our DFT code's match a calculation with all the electrons."}, "notes": ["Sites are numbered by element in the order of the structure's list, and are given only where an element's atoms differ by 0.05 e or more.", "A Bader charge is not an oxidation state: in a salt it's usually smaller, and in an alloy it also counts how the atoms share the space.", "Our own script averages the atoms' charges, and gives any maximum of the density on a bond between two like atoms of a non-metal or metalloid to those atoms.", "The values leave out spin–orbit coupling.", "The remaining notes are on the crystal's structure and ground state.", "Without a U, the gap in r²SCAN+rVV10 of a compound with moments on an open d shell can be several times too narrow.", "r²SCAN+rVV10 can choose the wrong magnetic order, or give one to a crystal that really has none."], "caution": "The crystal's structure or ground state is in some doubt; see the notes after the results.", "values": {"mean_charges_e": {"N": -1.06, "H": 0.08, "Fe": 0.97, "Sn": 1.25, "C": 0.23, "Se": -0.75}, "charges_of_unlike_sites_e": {"Se1": -0.71, "Se2": -0.74, "Se3": -0.8}, "mean_basin_volumes_Å3": {"N": 7.3, "H": 6.3, "Fe": 14.5, "Sn": 21.2, "C": 9.3, "Se": 39.6}}, "structure": {"cell": {"a": 9.816, "c": 15.344}, "sites": [["N", "2a", 0, 0, 0], ["N", "2c", 0, 0.5, 0.25], ["H", "8g", 0.0226, 0.15, 0.0963], ["H", "8g", 0.0557, 0.3624, 0.1519], ["H", "8g", 0.0527, 0.7066, 0.2354], ["H", "8g", 0.0649, 0.1384, 0.9029], ["H", "8g", 0.0944, 0.378, 0.3454], ["H", "8g", 0.1021, 0.8118, 0.0143], ["Fe", "2b", 0, 0, 0.5], ["Sn", "8g", 0.0793, 0.3097, 0.6563], ["C", "8g", 0.0324, 0.6194, 0.1934], ["C", "8g", 0.0593, 0.8906, 0.0562], ["Se", "4f", 0, 0.5, 0.5538], ["Se", "8g", 0.1153, 0.7811, 0.7489], ["Se", "8g", 0.118, 0.8165, 0.4266]], "relaxed_in": "r²SCAN+rVV10", "starting_structure": "a measured one from the Crystallography Open Database"}, "ground_state": {"method": "r²SCAN+rVV10", "program": "our DFT code", "energy_above_hull_meV_per_atom": 79, "magnetic_order": "ferromagnetic", "kind_of_order_is_decided_in_this_method": false}, "notes_on_the_results": {"notes": ["The remaining notes are on the crystal's structure and ground state.", "The magnetic order is undecided, since the lowest states are too close to rank with confidence. The spins lie 9.8 Å or more apart and hardly couple, so they would be paramagnetic at all but the lowest temperatures."]}, "run_times": {"this_property": ["Our DFT code, r²SCAN+rVV10 single point with Bader charges (49 atoms, 4×4×4 k-mesh, spin-polarised): 2.1 min on 16 vCPUs (AMD EPYC)."]}}